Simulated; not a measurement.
{"formula": "HfCoNiCu", "space_group": "Pmmm", "property": "orbital make-up of the electronic states", "method": {"name": "r²SCAN, with Löwdin's projections of the states", "program": "our DFT code", "known_error": "In our tests on 61 crystals, our DFT code and VASP agreed within 0.05 eV on a centre and 1 point on a share nine times in ten, but another choice of orbitals often changes a share by 10 to 60% of itself, and typically moves a centre by 0.1 eV, or by 0.3 for an early metal's d and 0.7 for a metal's p."}, "notes": ["Our DFT code projects the states on free atoms' orbitals, made orthogonal by Löwdin's method, and our own script averages over energy, so counts and shares are approximate.", "A shell's centre is the mean energy of the middle 80% of its filled states, over all its element's atoms, and its marks are the means around their 10% and 90% points. Its count includes its share of the bonds, so a formally empty shell has one too.", "Energies are from the Fermi level, and states are counted down to −12 eV, or −17 for Hf 5d. A shell may have gaps between its marks, so its centre is a mean and needn't be a level. Weight in a distant band can pull a mark far out, and the centre too.", "Densities of states are of both spins, and are converged to about 5%, except beside narrow peaks and in dips. Those at the Fermi level are averaged over about 0.1 eV, so beside a steep edge they take in its tail.", "The rest of the states lies in shells that aren't named, such as most elements' outer s, or in no orbital, as between the atoms. Most metals' empty p shells aren't projected on, so their neighbours' counts and shares take in part of that weight.", "These states are calculated without spin–orbit coupling, which would split Hf 5d.", "The remaining notes are on the crystal's structure and ground state.", "r²SCAN puts the magnetic metals Cr, Fe and Co too low in energy beside many of their compounds, so one that has been made can seem unstable, most of all where that element is among its competing phases."], "values": {"filled_shells": {"Hf 5d": {"electrons_per_atom": 3.3, "centre_eV": -3.68, "lower_mark_eV": -5.6, "upper_mark_eV": -1.6}, "Co 3d": {"electrons_per_atom": 8.0, "centre_eV": -2.08, "lower_mark_eV": -4.0, "upper_mark_eV": -1.1}, "Ni 3d": {"electrons_per_atom": 8.9, "centre_eV": -2.66, "lower_mark_eV": -4.3, "upper_mark_eV": -1.5}, "Cu 3d": {"electrons_per_atom": 9.6, "centre_eV": -4.05, "lower_mark_eV": -5.0, "upper_mark_eV": -2.5}}, "states_at_the_fermi_level_per_eV_per_atom": 0.15, "mean_states_per_eV_per_atom_in_ranges_from_the_fermi_level": {"−1.5 to 0 eV": 0.68, "−0.3 to 0 eV": 0.078, "0 to 0.3 eV": 0.6, "0 to 1.5 eV": 0.92}, "shares_at_the_fermi_level_percent": {"Hf 5d": 29, "Co 3d": 14, "Ni 3d": 12, "Cu 3d": 7, "the rest": 39}, "states_at_the_fermi_level_per_eV_per_atom_of_its_element": {"Hf 5d": 0.18, "Co 3d": 0.084, "Ni 3d": 0.071, "Cu 3d": 0.045}}, "structure": {"cell": {"a": 3.475, "b": 3.752, "c": 3.93}, "sites": [["Hf", "1a", 0, 0, 0], ["Co", "1f", 0.5, 0.5, 0], ["Ni", "1d", 0.5, 0, 0.5], ["Cu", "1g", 0, 0.5, 0.5]], "relaxed_in": "r²SCAN", "starting_structure": "a calculated one from the Alexandria database"}, "ground_state": {"method": "r²SCAN", "program": "our DFT code", "energy_above_hull_meV_per_atom": 117, "magnetic_order": "none"}, "notes_on_the_results": {"notes": ["Within 1.5 eV of the Fermi level the density of states, per eV and atom and averaged over about 0.1 eV, is highest (1.96) at −1.20 eV. Within 1.5 eV of the Fermi level it is lowest (0.048) at −0.35 eV.", "The remaining notes are on the crystal's structure and ground state.", "Spin–orbit coupling takes the ground state's density of states at the Fermi level from 0.15 to 0.20 per eV per atom."]}, "run_times": {"this_property": ["Our DFT code, r²SCAN single point with density of states (4 atoms, 900 k-points, 5,814-point k-mesh for the density of states): 50 s on 4 vCPUs (AMD EPYC)."]}}